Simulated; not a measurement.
{"formula": "NbMo7", "space_group": "P4/mmm", "property": "electric field gradients and quadrupole couplings", "method": {"name": "r²SCAN", "program": "dft", "known_error": "In our tests on 74 crystals, 83 quadrupole couplings of various elements lay typically 10% from the measured ones, and within 25% four times in five, though small ones can be far off."}, "notes": ["The gradients are for atoms at rest. Vzz is the tensor's principal value of largest size. A coupling is the size of eQVzz/h, for the isotope's tabulated quadrupole moment Q (Stone, IAEA, INDC(NDS)-0833, 2021). A site's number counts its element's sites in the structure's order."], "caution": "Some of these results are doubtful; see the notes after them.", "structure": {"cell": {"a": 4.479, "c": 6.34}, "sites": [["Nb", "1a", 0, 0, 0], ["Mo", "1b", 0, 0, 0.5], ["Mo", "1c", 0.5, 0.5, 0], ["Mo", "1d", 0.5, 0.5, 0.5], ["Mo", "4i", 0, 0.5, 0.2526]], "relaxed_in": "r²SCAN", "starting_structure": "a calculated one from the Open Quantum Materials Database"}, "values": {"sites": {"Nb": {"Vzz_1e21_V_per_m2": 0.37, "asymmetry": 0.0, "Vzz_axis": "along c", "isotope": "93Nb", "quadrupole_coupling_size_MHz": 2.89, "highest_NQR_line_MHz": 0.482}, "Mo1": {"Vzz_1e21_V_per_m2": -1.94, "asymmetry": 0.0, "isotope": "95Mo", "quadrupole_coupling_size_MHz": 1.03, "highest_NQR_line_MHz": 0.309}, "Mo2": {"Vzz_1e21_V_per_m2": 1.95, "asymmetry": 0.0, "isotope": "95Mo", "quadrupole_coupling_size_MHz": 1.04, "highest_NQR_line_MHz": 0.311}, "Mo3": {"Vzz_1e21_V_per_m2": -0.33, "asymmetry": 0.0, "isotope": "95Mo", "quadrupole_coupling_size_MHz": 0.175, "highest_NQR_line_MHz": 0.053}, "Mo4": {"Vzz_1e21_V_per_m2": -0.88, "asymmetry": 0.91, "isotope": "95Mo", "quadrupole_coupling_size_MHz": 0.47, "highest_NQR_line_MHz": 0.126}}}, "ground_state": {"method": "r²SCAN", "program": "dft", "energy_above_hull_meV_per_atom": 0, "magnetic_order": "none"}, "notes_on_the_results": {"notes": ["At Nb, a coarser mesh of k-points changes the gradient by 17%.", "By Löwdin's projections, Nb's d orbitals hold 4.28 electrons, and dxy + dx²−y² − (dxz + dyz)/2 − dz² is 0.00, with z along the axis of Vzz. These counts move charge from anions to cations, so they compare only between sites with like neighbours, and to about 0.03 electron. A positive imbalance makes Vzz more positive, but uneven p orbitals, which aren't counted, often outweigh it.", "At Mo1, Mo2, Mo3 and Mo4, a coarser mesh of k-points may change the gradient by up to a quarter, or by 0.04 × 10²¹ V/m² where it is small.", "Where the asymmetry is near 1, Vzz's sign and axis say little."]}, "run_times": {"this_property": ["r²SCAN single point with electric field gradients (8 atoms, 2,916 k-points): 12 s on 16 vCPUs (AMD EPYC).", "r²SCAN single point with electric field gradients (8 atoms, 1,372 k-points): 20 s on 4 vCPUs (AMD EPYC).", "r²SCAN single point (8 atoms, 720 k-points): 16 s on 4 vCPUs (AMD EPYC).", "Together these used 5.6 vCPU-minutes."]}}